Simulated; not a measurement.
{"formula": "C7H17Cl2F3N2O4Pt", "space_group": "P-1", "property": "orbital make-up of the electronic states", "method": {"name": "r²SCAN+rVV10, with Löwdin's projections of the states", "program": "our DFT code", "known_error": "In our tests on 61 crystals, our DFT code and VASP agreed within 0.05 eV on a centre and 1 point on a share nine times in ten, but another choice of orbitals often changes a share by 10 to 60% of itself, and typically moves a centre by 0.1 eV, or by 0.3 for an early metal's d and 0.7 for a metal's p."}, "notes": ["Our DFT code projects the states on free atoms' orbitals, made orthogonal by Löwdin's method, and our own script averages over energy, so counts and shares are approximate.", "A shell's centre is the mean energy of the middle 80% of its filled states, over all its element's atoms, and its marks are the means around their 10% and 90% points. Its count includes its share of the bonds, so a formally empty shell has one too.", "Energies are from the valence-band top, and states are counted down to −12 eV. A shell may have gaps between its marks, so its centre is a mean and needn't be a level. Weight in a distant band can pull a mark far out, and the centre too.", "The shares of the highest filled and the lowest empty state are means over any states that are degenerate with them. Those within 0.3 eV can differ, since a flatter band nearby can outweigh that state.", "The rest of the states lies in shells that aren't named, such as most elements' outer s, or in no orbital, as between the atoms. Most metals' empty p shells aren't projected on, so their neighbours' counts and shares take in part of that weight.", "These states are calculated without spin–orbit coupling, which would split Pt 5d.", "The remaining notes are on the crystal's structure and ground state.", "In a crystal of molecules, the gap in r²SCAN+rVV10 was typically 35 to 45% narrower than by G₀W₀ in our tests."], "caution": "Some of these results are doubtful; see the notes after them.", "structure": {"cell": {"a": 6.093, "b": 7.906, "c": 15.422, "alpha": 101.62, "beta": 93.75, "gamma": 108.01}, "sites": [["N", "2i", 0.0957, 0.1039, 0.1767], ["N", "2i", 0.2434, 0.4356, 0.307], ["H", "2i", 0.0084, 0.5616, 0.3612], ["H", "2i", 0.0265, 0.497, 0.7576], ["H", "2i", 0.0544, 0.9781, 0.8659], ["H", "2i", 0.0409, 0.3215, 0.1318], ["H", "2i", 0.215, 0.6919, 0.3027], ["H", "2i", 0.2137, 0.0341, 0.1727], ["H", "2i", 0.1931, 0.9413, 0.4174], ["H", "2i", 0.2681, 0.2534, 0.088], ["H", "2i", 0.3895, 0.1572, 0.4757], ["H", "2i", 0.3362, 0.5467, 0.445], ["H", "2i", 0.3625, 0.8998, 0.7893], ["H", "2i", 0.3779, 0.8098, 0.6908], ["H", "2i", 0.425, 0.5504, 0.2088], ["H", "2i", 0.5065, 0.3718, 0.2392], ["H", "2i", 0.4972, -0.0042, 0.41], ["H", "2i", 0.478, 0.5684, 0.6053], ["H", "2i", 0.4614, 0.3485, 0.623], ["Pt", "2i", 0.0396, 0.1652, 0.3068], ["C", "2i", 0.0991, 0.5554, 0.3027], ["C", "2i", 0.1879, 0.2779, 0.1484], ["C", "2i", 0.3117, 0.7108, 0.0201], ["C", "2i", 0.3522, 0.0501, 0.4143], ["C", "2i", 0.3589, 0.4161, 0.224], ["C", "2i", 0.4232, 0.5222, 0.3868], ["C", "2i", 0.488, 0.1178, 0.9266], ["O", "2i", 0.266, 0.7945, 0.7349], ["O", "2i", 0.2998, 0.0806, 0.9561], ["O", "2i", 0.3358, 0.1194, 0.3369], ["O", "2i", 0.4601, 0.9587, 0.1452], ["Cl", "2i", 0.0292, 0.7474, 0.5467], ["Cl", "2i", 0.1793, 0.1401, 0.7077], ["F", "2i", 0.1008, 0.721, 0.0328], ["F", "2i", 0.3296, 0.5636, 0.0477], ["F", "2i", 0.3215, 0.678, 0.9316]], "relaxed_in": "r²SCAN+rVV10", "starting_structure": "a measured one from the Crystallography Open Database"}, "values": {"filled_shells": {"N 2p": {"electrons_per_atom": 3.6, "centre_eV": -6.14, "lower_mark_eV": -9.5, "upper_mark_eV": -2.4}, "H 1s": {"electrons_per_atom": 0.6, "centre_eV": -5.85, "lower_mark_eV": -10.7, "upper_mark_eV": -2.7}, "Pt 5d": {"electrons_per_atom": 7.9, "centre_eV": -3.63, "lower_mark_eV": -7.0, "upper_mark_eV": -0.8}, "C 2p": {"electrons_per_atom": 2.6, "centre_eV": -5.51, "lower_mark_eV": -9.3, "upper_mark_eV": -3.0}, "O 2p": {"electrons_per_atom": 4.8, "centre_eV": -3.99, "lower_mark_eV": -8.1, "upper_mark_eV": -0.9}, "Cl 3p": {"electrons_per_atom": 5.5, "centre_eV": -1.85, "lower_mark_eV": -4.4, "upper_mark_eV": -0.8}, "F 2p": {"electrons_per_atom": 5.1, "centre_eV": -6.11, "lower_mark_eV": -9.6, "upper_mark_eV": -4.4}}, "shares_within_0.3_eV_of_the_valence_band_top_percent": {"O 2p": 53, "Pt 5d": 19, "Cl 3p": 12, "H 1s": 9, "C 2p": 5, "the rest": 2}, "shares_within_0.3_eV_of_the_conduction_band_bottom_percent": {"Pt 5d": 41, "Cl 3p": 20, "N 2p": 17, "O 2p": 8, "H 1s": 4, "C 2p": 2, "the rest": 9}, "shares_of_the_highest_filled_state_percent": {"O 2p": 54, "Pt 5d": 19, "Cl 3p": 11, "H 1s": 9, "C 2p": 5, "the rest": 2}, "shares_of_the_lowest_empty_state_percent": {"Pt 5d": 43, "Cl 3p": 18, "N 2p": 14, "O 2p": 10, "H 1s": 5, "C 2p": 1, "the rest": 9}}, "ground_state": {"method": "r²SCAN+rVV10", "program": "our DFT code", "energy_above_hull_meV_per_atom": 245, "magnetic_order": "none"}, "notes_on_the_results": {"notes": ["What a shell has below the lowest energy that is counted, as in the 2s bands of N, O and F, is left out, so its count can be short. That limit may run through a band here, so the marks and centres of H 1s may depend on it."]}, "run_times": {"this_property": ["Our DFT code, r²SCAN+rVV10 single point with density of states (72 atoms, 60 k-points, 320-point k-mesh for the density of states): 6.2 min on 16 vCPUs (Intel Xeon)."]}}